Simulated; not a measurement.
{"material": "amorphous Hf₇₇Al₂₃ oxide", "nominal_atomic_percent": {"Al": 7.97, "Hf": 26.69, "O": 65.34}, "how_its_cells_were_made": "The learned potential PET-MAD-S 1.6 cooled 6 melts of about 100 atoms (starting temperature 4200 to 4500 K) at 91 to 98 K/ps, with its pressure corrected to DFT's, to 45% of their starting temperature, and then to 300 K in a few ps. VASP, in r²SCAN+rVV10 without spin, then relaxed each glass's atoms and volume at 0 K. Springs kept the hot anions from pairing. So fast a quench leaves more disorder than a real glass has, and the composition may really crystallise or unmix.", "cell": "Number 1 of 6. One cell's values scatter about the glass's.", "atoms_in_the_cell": {"Al": 8, "Hf": 27, "O": 66}, "structure": {"method": "A learned potential's quench, last relaxed in r²SCAN+rVV10 by our DFT code.", "cubic_cell_side_angstrom": 10.816, "positions_angstrom": {"Al": [[4.74, 6.15, 0.7], [6.2, 3.63, 10.63], [8.04, 0.31, 7.32], [7.8, 4.21, 7.27], [3.83, 6.97, 8.05], [9.67, 6.85, 1.91], [5.91, 7.79, 9.62], [4.94, 3.45, 6.08]], "Hf": [[8.68, 2.34, 9.6], [7.51, 7.55, 7.15], [2.96, 0.74, 2.26], [2.39, 7.33, 2.06], [8.48, 4.02, 2.38], [1.15, 4.57, 8.47], [10.66, 1.67, 1.18], [10.33, 9.36, 6.35], [10.15, 2.56, 6.75], [5.43, 3.62, 3.14], [7.99, 8.5, 4.19], [5.17, 6.83, 4.05], [0.98, 3.07, 3.58], [5.5, 0.29, 4.97], [2.51, 5.69, 5.66], [2.86, 3.7, 0.62], [8.54, 9.56, 10.64], [2.29, 1.27, 5.94], [0.66, 8.04, 9.5], [10.28, 5.79, 5.21], [2.77, 8.79, 5.13], [5.55, 0.55, 8.89], [5.5, 9.42, 2.24], [8.36, 6.18, 10.01], [1.65, 1.2, 9.37], [3.29, 9.33, 10.05], [10.81, 9.54, 2.69]], "O": [[0.35, 6.07, 9.37], [3.59, 0.52, 9.06], [2.47, 8.11, 8.48], [8.98, 8.4, 2.43], [6.94, 9.71, 0.85], [3.73, 7.32, 6.22], [3.9, 10.23, 0.98], [9.41, 5.75, 3.4], [8.03, 0.19, 9.16], [9.02, 5.47, 0.98], [6.59, 7.74, 2.92], [4.67, 8.85, 4.21], [6.64, 3.45, 1.51], [8.3, 5.86, 7.94], [8.17, 2.33, 7.51], [9.24, 7.47, 5.73], [0.43, 7.47, 2.41], [6.51, 6.52, 10.8], [9.85, 9.69, 4.38], [5.06, 5.47, 2.45], [8.9, 2.61, 0.74], [7.17, 4.19, 3.83], [4.69, 4.48, 10.68], [9.67, 7.77, 0.02], [0.46, 2.06, 5.2], [2.79, 5.66, 1.07], [6.32, 2.03, 9.92], [1.15, 1.92, 7.57], [2.02, 1.41, 0.54], [0.84, 0.69, 2.68], [7.68, 8.12, 9.26], [9.71, 0.5, 6.79], [6.12, 4.16, 7.07], [1.06, 3.44, 1.59], [9.87, 2.72, 3.03], [6.24, 0.49, 7.02], [2.18, 3.3, 9.62], [5.65, 7.24, 7.94], [2.9, 5.46, 7.73], [1.05, 7.26, 5.63], [1.35, 10.08, 6.01], [3.94, 2.62, 1.89], [1.38, 10.09, 9.56], [5.54, 2.29, 4.81], [3.03, 6.88, 3.94], [10.15, 8.73, 8.23], [10.5, 1.45, 9.96], [2.1, 9.33, 3.19], [6.7, 7.18, 5.37], [4.79, 0.37, 3.09], [5.35, 9.49, 9.48], [6.98, 10.18, 3.96], [3.59, 2.54, 6.69], [8.02, 9.45, 6.57], [7.65, 4.19, 9.71], [2.67, 1.94, 4.03], [4.22, 7.23, 9.98], [9.9, 10.49, 1.07], [1.86, 8.33, 0.37], [0.76, 4.63, 6.52], [1.17, 4.93, 4.16], [4.32, 4.74, 4.93], [9.11, 4.25, 5.99], [10.1, 3.57, 8.59], [4.38, 7.77, 1.66], [3.72, 10.6, 5.77]]}}, "density": {"method": "The volume that VASP's r²SCAN+rVV10 gave after the learned potential's quench.", "known_error": "It was 4% from the measured density (root mean square) in 45 oxide glasses and dense films.", "g_per_cm3": 7.99}, "thermal_conductivity": {"method": "Calculated by the harmonic theory of Allen and Feldman, in r²SCAN+rVV10 without spin, by our plane-wave PAW DFT code. That relaxed the cell's atoms again at its volume, to 0.003 eV/Å, and found its force constants by perturbation theory, at 500 eV and Γ. They were interpolated to 4×4×4 wavevectors, with the long-ranged forces of the Born charges. A mode's diffusivity sums its couplings to the others by the heat flux, and we gave that sum's delta function a Gaussian's standard deviation of 1.2 meV, which is four spacings of the lower half of the modes. The modes have Bose–Einstein statistics, and the structure is frozen at every temperature. Anharmonicity, the long free paths of sound waves, any electrons' heat and a film's interfaces are left out.", "known_error": "It usually reads low, and it failed its check on films. For about 55 bulk oxide glasses at room temperature, it gave a median 0.8 of the measured value, and 0.65 to 1.1 for eight in ten. About a quarter of those were measured as diffusivities, which we multiplied by our own heat capacities. For 19 oxide and nitride films the median was 0.8 too, but that range was 0.5 to 1.6, and it predicted the changes between one laboratory's films no better than assuming none. In–Zn and In–Ga–Zn oxides read 0.45 to 0.75, and no oxide of Hf or Zr could be checked. Other temperatures are nearly unchecked, and the cold values can be much lower still, as Si₃N₄'s was at 100 K.", "at_300_k_w_per_m_k": 0.791, "along_x_y_and_z_at_300_k_w_per_m_k": [0.811, 0.783, 0.78], "by_temperature_w_per_m_k": {"100 K": 0.375, "150 K": 0.523, "200 K": 0.639, "250 K": 0.727, "300 K": 0.791, "400 K": 0.874, "500 K": 0.921, "600 K": 0.95}}, "dielectric_response": {"method": "Perturbation theory in r²SCAN+rVV10 by our DFT code, on a shifted 2×2×2 mesh, with the ions' part from the harmonic modes at Γ. One soft mode can dominate that part in a cell.", "known_error": "These weren't themselves checked against measurements. In 356 oxide cells both constants were a median 2% above those of a method in VASP, whose static constant erred by about 25% against measured oxides. That one was 1.6 to 1.8 times too high for five of nine films with much La or Zr, and only 0.4 to 0.6 of the four highest measured constants, those of Nb₂O₅, SrTa₂O₆, LaLuO₃ and a bismuth borate.", "electronic_dielectric_constant": 3.91, "static_dielectric_constant": 16.4, "mean_born_charges_e": {"Al": 3.02, "Hf": 4.81, "O": -2.33}}, "run_times": ["r²SCAN+rVV10 relaxation, perturbation theory with a field and Allen–Feldman sums in our DFT code (101 atoms): 937 s on 16 vCPUs (Intel Xeon)."]}